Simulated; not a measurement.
{"material": "amorphous Ta₅₀Y₅₀", "nominal_atomic_percent": {"Ta": 50.0, "Y": 50.0}, "how_its_cells_were_made": "The learned potential PET-MAD-S 1.6 cooled 6 melts of about 100 atoms (starting temperature 2200 to 2400 K) at 17 to 19 K/ps, with its pressure corrected to DFT's, to 45% of their starting temperature, and then to 300 K in a few ps. VASP, in r²SCAN at one k-point, without spin, then relaxed each glass's atoms and volume at 0 K. So fast a quench leaves more disorder than a real glass has, and the composition may really crystallise or unmix.", "cells": 6, "density": {"method": "The volume that VASP's r²SCAN gave after the learned potential's quench.", "known_error": "Against 31 measured amorphous metals it was 3% high on average, and its root-mean-square error in a change was 9%.", "g_per_cm3": 8.82}, "resistivity": {"method": "Calculated by the Kubo–Greenwood formula, in r²SCAN without spin, by our plane-wave PAW DFT code, at 500 eV on a shifted 3×3×3 mesh. The formula's delta function is broadened to a half-width of 0.1 eV at 1/e of its height. The cells' conductivities are averaged over the axes and then over the cells. The structure is VASP's relaxed one, with no thermal motion, so the temperature enters only by the Fermi function. Spin–orbit coupling, localisation beyond the cell, and a real sample's impurities, voids and surfaces are left out.", "known_error": "It narrowly missed our bar on 93 measured amorphous metals with under 40% of Mn, Fe and Co. It was about 10% low on average, and the root-mean-square error of the logarithm was 26% (32% among films), against 53% for one constant. By a split made afterwards, the 71 that are based on transition metals give 21% against 28%, with 83% of clearly different pairs in the right order, where our bar is 85%. All ten that measure over 300 µΩ cm came out at 0.4 to 0.7 of that. Only one of the 93 held nitrogen, and none was a boride or phosphide of an early transition metal.", "numerical_tests": "In tests on other cells, a 4×4×4 mesh moved seven resistivities by −2 to +7%. In PBEsol, 200 atoms moved three glasses' by about 1%, and raised a better conductor's by 19%. Our own sum on VASP's matrix elements agreed within 3% in three cells, in r²SCAN and PBEsol.", "cautions": ["Some of these results are doubtful; see the notes after them."], "at_300_k_microohm_cm": 193.0, "its_standard_error_over_the_cells": 0.9, "by_cell_microohm_cm": {"1": 193.0, "2": 193.0, "3": 196.0, "4": 190.0, "5": 190.0, "6": 193.0}, "at_other_broadenings_microohm_cm": {"0.05 eV": 192.0, "0.2 eV": 187.0, "0.4 eV": 178.0}, "notes_on_the_results": {"cautions": ["In cells 1, 2 and 6, the program found no broadening at which the conductivity is level at 300 K.", "Among the checked alloys that were calculated at 100 to 200 µΩ cm, one constant did as well as this method (22%), so a small difference from another such alloy may not be real."]}}, "thermal_conductivity": {"method": "The electrons' part is from the same Kubo–Greenwood sums, in r²SCAN without spin, by our plane-wave PAW DFT code. The vibrations' part is by the harmonic theory of Allen and Feldman, in r²SCAN without spin, by our plane-wave PAW DFT code. That relaxed the atoms of cells 1 and 2 again, and found the force constants by perturbation theory, at 500 eV and Γ with the levels smeared by 0.2 eV. They were interpolated to 4×4×4 wavevectors, and the theory's delta function was given a standard deviation of 0.36 to 0.37 meV. The structure is frozen at every temperature. Anharmonicity and the long free paths of sound waves are left out.", "known_error": "It failed our check on 17 totals from laboratories, with a root-mean-square error of the logarithm of 44%, against 42% for a guess from one resistivity for all. Without one paper's three Fe–Sn films, whose values are indirect, those are 27 and 39%. By a split made afterwards, the seven non-magnetic ones, all bulk glasses of Zr or Pd, give 9 and 15%, but are too few to judge by. The electrons' part has the resistivity's error. In five non-magnetic glasses the vibrations' part was 0.4 to 0.8 of what the measured total leaves after the Wiedemann–Franz law. Only room temperature was compared.", "cautions": ["Some of these results are doubtful; see the notes after them."], "total_at_300_k_w_per_m_k": 4.2, "electrons_part_at_300_k_w_per_m_k": 3.8, "their_lorenz_number_v2_per_k2": 2.44e-08, "vibrations_part_at_300_k_w_per_m_k": 0.4, "total_by_temperature_w_per_m_k": {"100 K": 1.61, "150 K": 2.28, "200 K": 2.92, "250 K": 3.56, "300 K": 4.2, "400 K": 5.49, "500 K": 6.8, "600 K": 8.14}, "notes_on_the_results": {"cautions": ["In cell 1, some interpolated modes away from Γ are imaginary, and are left out."]}}, "thermopower": {"method": "The same Kubo–Greenwood sums, in r²SCAN without spin, by our plane-wave PAW DFT code.", "known_error": "It isn't converged in the mesh or the broadening, and halving or doubling that flipped its sign in about a third of 270 alloys. In three papers' nine glasses, eight of them based on Ca or Ga, its sign was right, and its root-mean-square error was 4 µV/K, against 6 for guessing zero. It didn't follow their changes with composition.", "at_300_k_microvolt_per_k": 2.5, "its_standard_error_over_the_cells": 0.6, "at_other_broadenings_microvolt_per_k": {"0.05 eV": 3.0, "0.2 eV": 2.1}}, "density_of_states": {"method": "Our sums over the same levels, in r²SCAN without spin, by our plane-wave PAW DFT code, each broadened by exp(−x²/s²) with s = 0.15 eV, and counting both spins.", "known_error": "It wasn't checked against measurements. A measured Sommerfeld coefficient is larger than the bare one, by the electrons' coupling to vibrations and spins.", "at_the_fermi_level_per_ev_and_atom": 1.1, "bare_sommerfeld_coefficient_mj_per_k2_and_mole_of_atoms": 2.6, "by_depth_below_the_fermi_level_per_ev_and_atom": {"0.5 eV": 1.34, "1 eV": 1.32, "1.5 eV": 1.08, "2 eV": 0.85, "2.5 eV": 0.85, "3 eV": 0.67, "3.5 eV": 0.48, "4 eV": 0.27, "4.5 eV": 0.18, "5 eV": 0.13, "5.5 eV": 0.11, "6 eV": 0.07, "6.5 eV": 0.06, "7 eV": 0.02, "7.5 eV": 0.0, "8 eV": 0.0}}, "thermodynamics": {"method": "Our harmonic sums over the modes of cells 1 and 2, in r²SCAN without spin, by our plane-wave PAW DFT code, at constant volume and with no part for electrons or spins.", "known_error": "They weren't checked against measurements. They leave out anharmonicity, expansion, the glass transition and the configurational entropy.", "heat_capacity_j_per_g_k": {"100 K": 0.148, "150 K": 0.167, "200 K": 0.174, "250 K": 0.178, "300 K": 0.18, "400 K": 0.182, "500 K": 0.183, "600 K": 0.184}, "vibrational_entropy_at_300_k_j_per_k_and_mole_of_atoms": 44.0, "zero_point_energy_mev_per_atom": 20.4}, "run_times": ["r²SCAN ground state and Kubo–Greenwood sums in our DFT code, 6 runs (100 atoms): 514 to 661 s each on 16 vCPUs (AMD EPYC).", "r²SCAN relaxation, perturbation theory and Allen–Feldman sums in our DFT code, 2 runs (100 atoms): 4,561 to 4,795 s each on 16 vCPUs (AMD EPYC)."]}